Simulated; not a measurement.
{"formula": "Zn4TeSe3", "space_group": "R3m", "property": "point defect", "of": {"defect": "Se vacancy", "site": ["Se", "3a", 0, 0, 0.5557]}, "method": {"name": "HSE06 supercell at one k-point, with the atoms held where r²SCAN+rVV10 left them after a search in PBEsol, and corrected for its size", "program": "VASP 6.6.1, with our DFT code for the band gap and the permittivities, and pydefect 0.10.1 for the correction", "known_error": "Seven anion vacancies' levels were 0.5 eV from measured ones on average."}, "notes": ["Charges from +2 to −4 were calculated, in a supercell of 56 atoms whose images lie 10.8 Å apart. There, at one mean-value k-point, away from Γ, VASP relaxed 22 defect structures with PBEsol, and then, with r²SCAN+rVV10, the best at each charge that the defect held. A relaxation stops, often at its first step in the second functional, once it is predicted to gain under 4 meV more in the first or 8 meV in the second, and that gain is counted. One that runs out of steps may have up to 50 meV left. The size correction (after Kumagai and Oba) uses a static permittivity of 9.6 to 9.8 by axis. Of three sites it is on the one that is lowest at a charge of +2, by 0.05 and 0.10 eV in PBEsol. Its other charges were started only there, and on another site its levels may differ.", "Only the nearest neighbours are listed, so longer bonds may be left out.", "The remaining notes are on the crystal's structure and ground state.", "Without spin–orbit coupling, a narrow gap in r²SCAN+rVV10 of a compound of Sb, Te, Hg or Tl can be too wide as well as too narrow.", "With spin–orbit coupling a gap in r²SCAN+rVV10 is usually too narrow, so it needn't be nearer the real one than the gap without."], "caution": "Some of these results are doubtful; see the notes after them.", "structure": {"cell": {"a": 4.07, "c": 39.843}, "sites": [["Zn", "3a", 0, 0, 0], ["Zn", "3a", 0, 0, 0.2418], ["Zn", "3a", 0, 0, 0.4943], ["Zn", "3a", 0, 0, 0.7469], ["Te", "3a", 0, 0, 0.3077], ["Se", "3a", 0, 0, 0.061], ["Se", "3a", 0, 0, 0.5557], ["Se", "3a", 0, 0, 0.8083]], "relaxed_in": "r²SCAN+rVV10", "starting_structure": "a calculated one from the Alexandria database"}, "values": {"host_band_gap_eV": 1.52, "stable_charges": [2, 0, -2], "further_charges_may_be_stable": true, "transition_levels": [{"charges": "+2/0", "above_valence_band_eV": 0.61, "below_conduction_band_eV": 0.91}, {"charges": "0/-2", "above_valence_band_eV": 1.46, "below_conduction_band_eV": 0.06}]}, "ground_state": {"method": "r²SCAN+rVV10", "program": "our DFT code", "energy_above_hull_meV_per_atom": 23, "magnetic_order": "none"}, "notes_on_the_results": {"notes": ["VASP then ran HSE06 on five of the defect's structures and on the perfect cell, with the atoms held. Those are the states that were stable in r²SCAN or might become so, and the hybrid hasn't tested any other charge. The valence-band top is the perfect cell's highest level, moved by r²SCAN's step from its k-point to the true top, and the gap of 1.5 eV is HSE06's by our DFT code. These values leave out spin–orbit coupling, which narrows the ground state's gap by 0.27 eV.", "As the Fermi level rises through the gap, the defect's charge goes from +2 to 0, then −2. (+2/0) lies 0.61 eV above the valence-band top and 0.91 eV below the conduction-band bottom. It takes more than one electron at once (negative U), and there the charge +1 lies 0.48 eV higher. (0/−2) lies 1.46 eV above the valence-band top and 0.06 eV below the conduction-band bottom. It takes more than one electron at once (negative U), and there the charge −1 lies 0.19 eV higher.", "Counting from the valence-band top, the study from r²SCAN+rVV10's energies, in the same gap, has (+2/0) at 0.45 eV; (0/−2) at 1.26 eV.", "At a charge of +2, its 4 nearest Zn (at first 2.45 to 2.47 Å away) move about 0.65 Å outwards. At a charge of 0, its 4 nearest Zn (at first 2.45 to 2.47 Å away) move by up to 0.5 Å outwards and 0.7 Å inwards. At a charge of −2, one Zn atom nearby moves 1.0 Å towards the site, and then has 1 Zn at 2.45 Å, 1 Se at 2.60 Å and 1 Te at 2.76 Å, while 3 other Zn atoms move 0.6 to 0.9 Å.", "That near the conduction-band bottom, and at so high a charge, (0/−2) may not lie in the gap at all, given the error of the correction for the cell's size.", "The study in r²SCAN has these doubts, which the hybrid hasn't tested. With the Fermi level at the conduction-band bottom, Te on Se's site and a distant vacancy of Te together cost 0.9 eV less, so there this vacancy may turn into such a pair."]}, "run_times": {"this_property": ["Our DFT code, r²SCAN single point, 2 runs (8 atoms): 8 s (64 k-points) and 9 s (256 k-points) on 4 vCPUs.", "Our DFT code, r²SCAN single point with band energies, 3 runs (8 atoms): from 7 s (64 k-points, bands at 3 k-points) to 22 s (64 k-points, bands at 48 k-points) on 4 vCPUs, summing to 36 s.", "Our DFT code, HSE06 single point (8 atoms, 100 k-points): 50 s on 16 vCPUs (AMD EPYC).", "Our DFT code, r²SCAN DFPT Γ-point phonons, permittivity and Born charges with their ground state (8 atoms, 128 k-points, 432-point k-mesh for the density and further k-points of its own for the field's response): 63 s on 16 vCPUs (AMD EPYC).", "pydefect, finite-size charge corrections, 35 runs: 2 to 5 s each on 4 vCPUs, summing to 1.8 min.", "Its runs, timed or not, include those on the perfect crystal, and the semilocal search for the defect's structures."]}}